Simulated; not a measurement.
{"formula": "MgMoNi6", "space_group": "P4/mmm", "property": "optical response and colour of a metal", "method": {"name": "r²SCAN", "program": "dft", "known_error": "In our tests on 21 metals, its reflectance near 633 nm missed the measured one by 4 percentage points in the median, but by 19 to 28 in copper, TiN and AuAl₂, and in an earlier test by 38 in VN."}, "notes": ["The spectrum is that of independent particles, without local fields or spin–orbit coupling. The free electrons' damping isn't calculated, but taken as 0.1 eV. The transitions between bands are smeared by 0.1 eV, and their lifetimes, which would smooth peaks and dips, are left out.", "A reflectance is a flat surface's at normal incidence, and the colour is that of its mirror reflection in daylight. They and ε are means over polarisations. The film is free-standing and has that mean ε, and the sunlight is AM1.5G. The sphere is far smaller than the wavelength, and a value for a range is a mean over photon energy.", "The lowest plasmon is taken as the first energy at which ε₁ rises through zero with an ε₂ under 2, or under 5 if that zero is sharp. The strongest peak of energy loss can lie far higher. Over 8 eV ε₁ often grazes zero, so the plasmon can be many eV wide, and another zero could have counted. Its energy hasn't been tested against measurement."], "values": {"unscreened_plasma_energy_of_free_electrons_eV": 2.07, "least_unscreened_plasma_energy_over_polarisations_eV": 1.94, "polarisation_of_plasmon_and_onset": "none, as they are those of the mean ε", "lowest_plasmon_eV": 10.76, "interband_onset_eV": null, "reflectance_percent": {"450 nm": 68, "550 nm": 68, "633 nm": 68, "650 nm": 68}, "permittivity_at_633_nm": {"ε1": -7.9, "ε2": 42}, "interband_ε2": {"0.5 eV": 40, "0.75 eV": 74, "1 eV": 69, "1.25 eV": 50, "1.5 eV": 53, "2 eV": 40, "3 eV": 16, "5 eV": 5.6}, "plasmonic_quality_−ε1/ε2_at_633_nm": 0.19, "colour_CIELAB": {"L*": 86, "a*": 0, "b*": 0, "C*": 0}, "sunlight_absorbed_by_an_opaque_piece_percent": 33, "daylight_through_a_10_nm_film_percent": 11, "width_of_hyperbolic_range_eV": 0.0, "absorption_of_a_small_sphere_in_water_um2_per_um3": {"400 to 700 nm": 9.3, "700 to 1350 nm": 2.3}, "mean_interband_ε2_from_800_to_2500_nm": 61}, "structure": {"cell": {"a": 3.597, "c": 7.168}, "sites": [["Mg", "1a", 0, 0, 0], ["Mo", "1b", 0, 0, 0.5], ["Ni", "1c", 0.5, 0.5, 0], ["Ni", "1d", 0.5, 0.5, 0.5], ["Ni", "4i", 0, 0.5, 0.2584]], "relaxed_in": "r²SCAN", "starting_structure": "a guess, made by putting other elements into a structure that a learned potential had relaxed, and scaling its cell"}, "ground_state": {"method": "r²SCAN", "program": "dft", "energy_above_hull_meV_per_atom": 16, "magnetic_order": "none"}, "notes_on_the_results": {"notes": ["The free electrons' plasma energy is 2.07 eV (2.1 across c and 1.9 along c). The mean ε₁ first rises through zero at 0.20 eV, but with an ε₂ of 49 that is too damped to count as a plasmon. The lowest zero that is sharp, or has little loss, is the plasmon at 10.76 eV.", "Up to 8 eV, the mean ε₂ of the transitions between bands has a local peak of 75 at 0.8 eV. It is already over 1 at 0.3 eV, the lowest energy that is looked at, so no onset is given. A clear window, in which it stays under 1 just above the plasmon, is looked for only where the plasmon lies under 5 eV.", "At 633 nm, by axis, ε is −12 + 44i across c and 0.20 + 38i along c. Depending on the polarisation, it reflects 70% across c and 63% along c, a contrast of 7 points.", "The absorption of a small sphere of it in water has no strong, clear peak between 0.5 and 5 eV, but rises to 93 μm² per μm³ by 5 eV. The sphere's plasmon needs ε₁ near −3.5 and a small ε₂.", "From 1.96 eV to 2.11 eV, ε₁ is negative for one polarisation and positive for another. But to count as hyperbolic it has to be larger in size than ε₂ in both, and no such range is 0.05 eV wide. Within that stretch it comes nearest at 2.00 eV, where ε is −12 + 42i across c and 0.68 + 38i along c."]}, "run_times": {"this_property": ["r²SCAN single point with independent-particle optics (8 atoms, 648 k-points, 324-point k-mesh for the optics, 134 bands, k·p interpolation between the k-points): 95 s on 4 vCPUs (Intel Xeon)."]}}